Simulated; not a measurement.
{"formula": "TlThBr5", "space_group": "Immm", "property": "spin–orbit splittings at the band edges", "method": {"name": "r²SCAN with spin–orbit coupling", "program": "dft", "known_error": "In our tests on 11 semiconductors with no atom heavier than tellurium, r²SCAN's split-off energies were typically 5% under the measured ones (in Carrier and Wei, arXiv:cond-mat/0403409), while its gaps are usually too narrow, and its spin splittings have had only one test against measurement (Sakano et al., arXiv:1205.3005)."}, "notes": ["The bands, and so the gap, were made self-consistent with spin–orbit coupling, with no atom moved.", "The crystal has an inversion, which with time reversal keeps every level twofold, so no band's spins are split.", "Coordinates of k are in the reciprocal axes of the conventional cell.", "The remaining notes are on the crystal's structure and ground state.", "Without spin–orbit coupling, the gap in r²SCAN+rVV10 of a halide of Tl or Pb is typically about 10% too narrow.", "With spin–orbit coupling a gap in r²SCAN+rVV10 is usually too narrow, so it needn't be nearer the real one than the gap without."], "structure": {"cell": {"a": 5.795, "b": 9.232, "c": 11.994}, "sites": [["Tl", "2a", 0, 0, 0], ["Th", "2c", 0.5, 0.5, 0], ["Br", "2d", 0.5, 0, 0.5], ["Br", "4h", 0, 0.3047, 0.5], ["Br", "4i", 0, 0, 0.2679]], "relaxed_in": "r²SCAN+rVV10", "starting_structure": "a calculated one from the Alexandria database"}, "values": {"r²SCAN_gap_without_the_coupling_eV": 3.58, "r²SCAN_gap_with_the_coupling_eV": 3.4, "valence_top_at": "zone-boundary point k = (0.5, 0.5, 0.5)", "conduction_bottom_at": "zone-boundary point k = (0, 0.5, 0.5)", "valence_spin_splitting_meV": 0, "valence_spin_splitting_coefficient_α_eV_Å": 0, "conduction_spin_splitting_meV": 0, "conduction_spin_splitting_coefficient_α_eV_Å": 0}, "ground_state": {"method": "r²SCAN+rVV10", "program": "dft", "energy_above_hull_meV_per_atom": 141, "magnetic_order": "none"}, "notes_on_the_results": {"notes": ["Without the coupling, neither edge is a threefold level that lies clear of the other bands, so no split-off energy is given."]}, "run_times": {"this_property": ["r²SCAN single point, 2 runs (7 atoms): 10 s (32 k-points) and 11 s (144 k-points) on 4 vCPUs (Intel Xeon).", "r²SCAN single point with band energies, 2 runs (7 atoms, 32 k-points): 10 s (bands at 57 k-points) and 13 s (bands at 35 k-points) on 4 vCPUs (Intel Xeon).", "r²SCAN+SOC single point with band energies (7 atoms, 32 k-points, with a search for the band edges over many further k-points): 8 s on 16 vCPUs (Intel Xeon).", "Together these used 5.1 vCPU-minutes."]}}